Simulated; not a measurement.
{"formula": "SrCa2Fe6As6", "space_group": "C2/m", "property": "magnetic ground state among collinear orders", "method": {"name": "r²SCAN", "program": "dft", "known_error": "On metals of V to Ni other than oxides and halides in our tests, it told rightly whether a magnet has a net moment or is an antiferromagnet in 82 of 96, made strong magnets' net moments 14% too large on average, and gave moments to 13 of 22 that have no magnetic order. Its competing phases and elements may have used any of our builds. Put on one zero, their energies agreed within 0.13 meV per atom in nine of ten, but about one magnetic run in fifty ended in another state."}, "notes": ["The moments are spins alone, and a site's is that within a sphere whose radius is about 0.4 of its atom's shortest bond.", "A label such as Fe1 counts that element's sites, in the structure's order.", "r²SCAN puts the magnetic metals Cr, Fe and Co too low in energy beside many of their compounds, so one that has been made can seem unstable, most of all where that element is among its competing phases.", "Plain r²SCAN's moments in the antiferromagnetic metals that we tested were about right where the measured ones are large, but 1 to 2 μB too high where those are about 2 μB or less. Plain r²SCAN also gives moments, small or large, to many metals that have no magnetic order.", "In square sheets of Fe in tetrahedra, r²SCAN gives moments that are too large, and often a gap. Real crystals with such sheets are mostly metals, with smaller moments or, as in FeSe and LiFeAs, no magnetic order."], "caution": "Some of these results are doubtful; see the notes after them.", "values": {"magnetic_order": "antiferromagnetic", "kind_of_order_is_decided_in_this_method": true, "net_moment_μB_per_formula_unit": 0.0, "site_moments_μB": {"Fe1": [2.82, -2.82], "Fe2": [2.82, -2.82]}, "list_of_orders": [{"order": "the ground state's order (spins opposed in none of the Fe1–Fe1 pairs at 2.68 Å, half of the Fe2–Fe2 pairs at 2.71 Å, all of the Fe1–Fe2 pairs at 2.74 Å, none of the Fe2–Fe2 pairs at 2.75 Å and all of the Fe1–Fe2 pairs at 6.22 Å)", "energy_meV_per_magnetic_atom": -117}, {"order": "spins opposed in all of the Fe1–Fe1 pairs at 2.68 Å, half of the Fe2–Fe2 pairs at 2.71 Å, none of the Fe1–Fe2 pairs at 2.74 Å, all of the Fe2–Fe2 pairs at 2.75 Å and all of the Fe1–Fe2 pairs at 6.22 Å", "energy_meV_per_magnetic_atom": -115}, {"order": "spins opposed in none of the Fe1–Fe1 pairs at 2.68 Å, half of the Fe2–Fe2 pairs at 2.71 Å, all of the Fe1–Fe2 pairs at 2.74 Å, none of the Fe2–Fe2 pairs at 2.75 Å and none of the Fe1–Fe2 pairs at 6.22 Å", "energy_meV_per_magnetic_atom": -98}, {"order": "parallel spins", "energy_meV_per_magnetic_atom": 0}]}, "structure": {"cell": {"a": 16.804, "b": 5.432, "c": 6.813, "beta": 113.11}, "sites": [["Sr", "2a", 0, 0, 0], ["Ca", "4i", 0.3317, 0, 0.664], ["Fe", "4h", 0, 0.2472, 0.5], ["Fe", "8j", 0.1671, 0.2486, 0.8346], ["As", "4i", 0.1228, 0, 0.5145], ["As", "4i", 0.2127, 0, 0.1575], ["As", "4i", 0.4545, 0, 0.1824]], "relaxed_in": "r²SCAN", "starting_structure": "a calculated one from the Materials Project"}, "ground_state": {"method": "r²SCAN", "program": "dft", "energy_above_hull_meV_per_atom": 8}, "notes_on_the_results": {"notes": ["By their coarse meshes of k-points, the list's energies can be several meV off.", "Spins are parallel out to 2.75 Å, and opposed in all of the Fe2–Fe2 pairs at 2.81 Å and in all of the Fe1–Fe2 pairs at 2.84 Å. The spins form alternating (101) layers, 2.6 Å apart.", "This is the lowest state found from 32 collinear starts. The list's distances and energies, per Fe, are from rougher runs with fewer k-points, on the structure relaxed from parallel spins. With the two compared states relaxed and with the full k-points, this state lies 173 meV per Fe below parallel spins. The list leaves out further states, from −96 up."]}}